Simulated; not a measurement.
{"formula": "InNbB2O6", "space_group": "Pmn2_1", "property": "quasiparticle band gap", "method": {"name": "G₀W₀ from r²SCAN, without phonons or spin–orbit coupling, but for the values that name the coupling", "program": "dft", "known_error": "In our tests on 47 oxides of early transition metals, G₀W₀ from r²SCAN was nearly always too wide: by 0.3 eV on average against ten band gaps, and by 1.2 against 37 edges of absorption. With Ti, V or Cr that is probably partly because our basis is incomplete."}, "notes": ["For the gap with spin–orbit coupling, each band edge is moved as the coupling moves it in r²SCAN.", "Excitons absorb light below this gap: by some tens of meV in a covalent semiconductor, by up to several tenths of an eV in an oxide, and by 1 to 4 eV where molecular ions or separate groups, such as NO₂⁻ or VO₄³⁻, hold them.", "The DFT code gives the quasiparticle levels, and our own scripts extrapolate them in plane waves and k-points and interpolate them onto a denser mesh of k-points.", "Coordinates of k are in the reciprocal axes of the conventional cell."], "values": {"band_gap_eV": 4.46, "gap_type": "direct", "valence_top_at": "zone-boundary point k = (0, 0.5, 0)", "conduction_bottom_at": "zone-boundary point k = (0, 0.5, 0)", "least_direct_gap_eV": 4.46, "numerical_error_eV": 0.08, "quasiparticle_weight_at_valence_top": 0.79, "quasiparticle_weight_at_conduction_bottom": 0.8, "gap_between_the_same_states_in_r²SCAN_eV": 2.66, "gap_between_the_same_states_with_bare_exchange_eV": 9.8, "band_gap_with_spin_orbit_eV": 4.45, "least_direct_gap_with_spin_orbit_eV": 4.45}, "structure": {"cell": {"a": 7.544, "b": 3.966, "c": 9.432}, "sites": [["In", "2a", 0, 0.1335, 0], ["Nb", "2a", 0, 0.6795, 0.3902], ["B", "4b", 0.1652, 0.471, 0.6785], ["O", "2a", 0, 0.1303, 0.3936], ["O", "2a", 0, 0.4117, 0.7413], ["O", "4b", 0.1799, 0.6187, 0.5497], ["O", "4b", 0.1912, 0.6289, 0.2532]], "relaxed_in": "r²SCAN", "starting_structure": "a calculated one from the Open Quantum Materials Database"}, "ground_state": {"method": "r²SCAN", "program": "dft", "energy_above_hull_meV_per_atom": 55, "band_gap_eV": 2.66, "magnetic_order": "none"}, "notes_on_the_results": {"notes": ["On 20 k-points, with the screening and the empty bands cut off at 100 eV, G₀W₀'s gap is an unconverged 4.34 eV. Extrapolating the mesh, from 8 and 20 points, changes that by +0.01 eV. Extrapolating the basis, by runs with harder PAW files and cutoffs of up to 260 eV on a coarser mesh, and by a remainder that is fitted to higher cutoffs in small cells, changes it by +0.12 eV. The numerical error is about ±0.08 eV, mostly from the basis.", "Spin–orbit coupling changes r²SCAN's gap by under 0.02 eV."]}, "run_times": {"this_property": ["G₀W₀@r²SCAN quasiparticle energies with their ground state, 4 runs (20 atoms): from 14 s (2 k-points, 709 bands, 100 eV screening cutoff) to 71 s (8 k-points, 709 bands, 100 eV screening cutoff) on 4 vCPUs (Intel Xeon), summing to 3.2 min.", "G₀W₀@r²SCAN quasiparticle energies with their ground state, 2 runs (20 atoms): 84 s (20 k-points, 709 bands, 100 eV screening cutoff) and 2.0 min (2 k-points, 2,762 bands, 260 eV screening cutoff) on 16 vCPUs (Intel Xeon).", "r²SCAN single point with band energies (20 atoms, 36 k-points, bands at 7 k-points): 25 s on 4 vCPUs (Intel Xeon).", "r²SCAN+SOC single point with band energies (20 atoms, 36 k-points, with a search for the band edges over many further k-points): 28 s on 16 vCPUs (Intel Xeon).", "Together these used 77 vCPU-minutes."]}}